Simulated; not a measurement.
{"formula": "Zn2MnPd2O8", "space_group": "C2/m", "property": "Bader charges", "method": {"name": "r²SCAN, with Bader's analysis of the density", "program": "our DFT code", "known_error": "In our tests on over 100 crystals, our DFT code's and VASP's mean charges of an element differed by 0.01 e in the median, and by about 0.3 e at most, in perchlorates, where our DFT code's match a calculation with all the electrons."}, "notes": ["Sites are numbered by element in the order of the structure's list, and are given only where an element's atoms differ by 0.05 e or more.", "A Bader charge is not an oxidation state: in a salt it's usually smaller, and in an alloy it also counts how the atoms share the space.", "Our own script averages the atoms' charges, and gives any maximum of the density on a bond between two like atoms of a non-metal or metalloid to those atoms.", "The remaining notes are on the crystal's structure and ground state.", "r²SCAN can choose the wrong magnetic order, or give one to a crystal that really has none."], "caution": "The crystal's structure or ground state is in some doubt; see the notes after the results.", "values": {"mean_charges_e": {"Zn": 1.4, "Mn": 1.97, "Pd": 1.52, "O": -0.97}, "charges_of_unlike_sites_e": {"O1": -0.89, "O2": -0.91, "O3": -1.05}, "mean_basin_volumes_Å3": {"Zn": 10.0, "Mn": 6.6, "Pd": 10.9, "O": 11.6}}, "structure": {"cell": {"a": 9.649, "b": 5.927, "c": 5.028, "beta": 100.17}, "sites": [["Zn", "4i", 0.2981, 0, 0.9238], ["Mn", "2a", 0, 0, 0], ["Pd", "4h", 0, 0.2504, 0.5], ["O", "4i", 0.105, 0, 0.3533], ["O", "4i", 0.3886, 0, 0.6099], ["O", "8j", 0.1176, 0.2223, 0.8734]], "relaxed_in": "r²SCAN", "starting_structure": "a calculated one, made by putting other elements into a structure from the Materials Project or the Crystallography Open Database and relaxing it with the learned potential PET-OMat"}, "ground_state": {"method": "r²SCAN", "program": "our DFT code", "energy_above_hull_meV_per_atom": 39, "magnetic_order": "antiferromagnetic"}, "notes_on_the_results": {"notes": ["The remaining notes are on the crystal's structure and ground state.", "Without a U, the gap in r²SCAN of a compound with moments on an open d shell can be several times too narrow."]}, "run_times": {"this_property": ["Our DFT code, r²SCAN single point with Bader charges (26 atoms, 168 k-points, spin-polarised): 2.1 min on 16 vCPUs (AMD EPYC)."]}}